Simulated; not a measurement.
{"step": "SiH2OC(CH3)(CHC(CH3)(O))* → acac* + SiH2*", "abbreviations": {"acac": "acetylacetonate, C5H7O2"}, "face": "CoSi₂(110)", "about": "Part of a network of reactions for the thermal atomic layer deposition of CoSi2 on itself. The slab was cut from the crystal at rev-vdW-DF2's lattice (a = 5.349 Å), and is 7.6 Å thick, with its lowest 60% of atoms held and Co and Si outermost. In rev-vdW-DF2 its surface energy is 16% above that of the lowest face that was tried, (111), at chemical potentials midway between those of the film's equilibria with its two neighbouring solids. In rev-vdW-DF2's tests of this slab with Cl, CO and an adatom, a finer k-mesh than the energies' moved an energy of adsorption by up to 0.03 eV (1.8%), a wider cell (where the site was the same) by 0.02 eV (1.3%), and more held layers by 0.03 eV (1.8%), where the percentages are of those energies' mean size.", "method": "Plane-wave PAW DFT in our DFT code. rev-vdW-DF2 made the structures and vibrations, from starts that learned potentials proposed, and r²SCAN+rVV10, optB88-vdW and RPBE are single points on those structures. optB88-vdW is close kin to rev-vdW-DF2, so their agreement shows little, and RPBE has no dispersion, so it binds large fragments too weakly. A star marks what is adsorbed. Each fragment is alone in its cell on a clean face, where a film that grows is crowded and rough. Energies are electronic, with no zero-point energy unless they say so. The slab is Co30Si60, with its lowest 54 atoms held, in a cell of 1.21 nm² by 25 Å, with a dipole correction. Its k-mesh is 2×2 shifted for structures and 3×3 shifted for energies, which are extrapolated from a Gaussian smearing of 0.2 eV. Each energy had a search for lower electronic states. rev-vdW-DF2's also tested for a magnet, and the other methods have spin only where it found one. Wavenumbers are with the slab held still, so by the reduced mass the stretch of a bond to one of its atoms is too low, by up to about half where that atom is much the lighter. Reactants and products are each at their lowest found, and apart, from runs that aren't among those timed here. Atoms count as bonded within 1.22 times the sum of their covalent radii plus 0.1 Å, and hollows of different stacking aren't told apart.", "search": "The learned potential PET-MAD began 18 scans and 40 guesses with the bonds half made, and refined the lowest, which it also tried at 24 other places. Another learned potential climbed from 32 copies of the lowest tops. DFT tried 2 of the lowest paths, and a lower one may exist. Moves between sites and conformers are taken to be faster than the step. One calculator jumped between all these structures, which is the likely cause of any warning on its trajectory's energy.", "known_errors": ["Against 15 barriers of small molecules on Ru, Rh, Ir and NiAl, derived from measurements (three are those of functionals that match molecular beams, one of them RPBE), the mean absolute error was 0.41 eV (46% of the mean size) in rev-vdW-DF2, 0.50 (55%) in r²SCAN+rVV10, 0.35 (39%) in optB88-vdW and 0.16 (18%) in RPBE. On average rev-vdW-DF2 put the 7 from the gas 0.56 eV (77%) too low, the 5 splittings on the surface 0.29 eV (31%) too low and the 3 recombinations 0.28 eV (22%) too high. In rev-vdW-DF2, 29 differences between them of over 0.2 eV (0.87 on average) were 58% off, and 86% had the right sign. So rev-vdW-DF2 missed our pass mark (0.2 eV and 25%, with differences under 50% off and 85% right in sign). RPBE met it. Trends between faces are barely tested. No measured case had a halogen, a precursor or a large ligand, or was on Mo or a silicide.", "A random 162 steps were searched again on PET-MAD alone, about three times as hard and from another seed. In rev-vdW-DF2 its top was over 0.1 eV lower (about 14% of a typical barrier) in 24, and that much higher in 11. Only 10 of the lower ones were converged saddles that lead to the products, and those were at most 0.5 eV lower.", "As a test of the program alone, VASP made r²SCAN+rVV10 single points on the same structures for 1099 steps of smaller fragments without spin. Its barriers differed from our DFT code's by a mean 0.004 eV (0.6% of their mean size), and by at most 0.03."], "outcome": "The top is a saddle that was converged on DFT's forces, with a negative curvature along its mode. DFT relaxations from its two sides gave the structures before and after it. Those could stop at 0.05 eV/Å, so either may be a shelf and no true minimum.", "top_above_the_reactants_eV": {"rev-vdW-DF2": 0.91, "r²SCAN+rVV10": 1.14, "optB88-vdW": 0.81, "RPBE": 0.89, "range": "0.33 eV, 35% of their mean size (0.33 eV without RPBE)"}, "reaction_energy_eV": {"rev-vdW-DF2": 0.26, "r²SCAN+rVV10": 0.32, "optB88-vdW": 0.23, "RPBE": 0.01, "range": "0.31 eV, 151% of their mean size (0.09 eV without RPBE)", "signs": "too near zero to tell"}, "rates": {"about": "By transition-state theory, at kT/h over the highest in free energy of the top and the two sides, with no tunnelling, diffusion or count of equivalent paths. Where two fragments meet, a constant is per site, and is to be multiplied by both coverages. The adsorbate's atoms vibrate harmonically on a rigid slab, with imaginary modes and those under 50 cm⁻¹ raised to that, which understates the entropy of what is loosely bound.", "°C": [200, 300, 400], "forward": {"rev-vdW-DF2_zero_point_change_to_the_top_eV": -0.04, "rev-vdW-DF2_prefactor_over_the_top_at_300_°C_per_s": "3.9e+13", "log10_rate_constant_per_s": {"rev-vdW-DF2": [4.2, 5.9, 7.1], "r²SCAN+rVV10": [1.8, 3.9, 5.4], "optB88-vdW": [5.3, 6.8, 7.9], "RPBE": [4.4, 6.1, 7.2], "range": [3.5, 2.9, 2.5], "range_without_RPBE": [3.5, 2.9, 2.5]}}, "backward": {"rev-vdW-DF2_zero_point_change_to_the_top_eV": -0.02, "rev-vdW-DF2_prefactor_over_the_top_at_300_°C_per_s": "1.4e+13", "log10_rate_constant_per_s": {"rev-vdW-DF2": [6.4, 7.6, 8.4], "r²SCAN+rVV10": [4.6, 6.2, 7.2], "optB88-vdW": [7.1, 8.2, 9.0], "RPBE": [3.9, 5.5, 6.7], "range": [3.2, 2.7, 2.3], "range_without_RPBE": [2.5, 2.0, 1.8]}}}, "in_rev-vdW-DF2": {"apart": {"SiH2OC(CH3)(CHC(CH3)(O))*": "C to 1 Co (×2); O to 1 Si (×2); C to 1 Si; Si to 1 Co and 2 Si; H to 1 Co", "acac*": "C to 1 Si; O to 1 Si (×2); C to 1 Co (×2)", "SiH2*": "Si to 1 Co and 2 Si; H to 1 Co"}, "along_the_path": {"before": {"eV_against_the_top_on_the_structures_mesh": -0.56, "parting_O14–Si15_Å": 1.85, "bonded": "O to 1 Si (×2); C to 1 Co; H to 1 Co; C to 1 Si; Si to 1 Co and 1 Si"}, "top": {"eV_against_the_top_on_the_structures_mesh": 0.0, "parting_O14–Si15_Å": 2.55, "bonded": "O to 1 Si (×2); C to 1 Co; H to 1 Co; C to 1 Si; Si to 1 Co and 2 Si"}, "after": {"eV_against_the_top_on_the_structures_mesh": -0.27, "parting_O14–Si15_Å": 3.24, "bonded": "O to 1 Si (×2); C to 1 Co; H to 1 Co; C to 1 Si; Si to 1 Co and 1 Si"}}, "at_the_top": {"bonds_to_the_slab_Å": {"O6–Si(s)": [1.75], "C7–Co(s)": [2.14], "H8–Co(s)": [1.76], "C9–Si(s)": [1.97], "O14–Si(s)": [1.76], "Si15–Co(s)": [2.21], "Si15–Si(s)": [2.44, 2.86]}, "own_bonds_Å": {"C1–C5": 1.49, "C5–O6": 1.34, "C5–C7": 1.39, "C7–H8": 1.15, "C7–C9": 1.51, "C9–C10": 1.52, "C9–O14": 1.45, "Si15–H16": 1.5, "Si15–H17": 1.48}, "bader_charge_e": -1.79, "bader_charges_e": {"C1": 0.02, "C5": 0.56, "O6": -1.32, "C7": -0.18, "C9": -0.08, "C10": 0.03, "O14": -1.29, "Si15": 1.56}, "work_function_eV": {"clean": 5.09, "with_it": 4.44}, "d_band_centre_of_the_bonded_atoms_when_clean_eV": -1.17, "largest_move_of_a_slab_atom_Å": 0.53, "wavenumbers_cm-1": "130i 69 103 122 134 168 181 194 222 237 278 318 342 347 390 400 457 466 534 569 605 686 733 764 827 906 919 933 992 1011 1053 1072 1084 1187 1242 1343 1351 1397 1418 1424 1436 1482 2093 2202 2438 2923 2931 2987 2998 3036 3068", "structure_Å": "C1 0.00 0.00 3.06; H2 0.04 1.08 3.23; H3 0.99 -0.37 2.77; H4 -0.27 -0.50 4.01; C5 -1.03 -0.36 2.05; O6 -0.94 -1.61 1.57; C7 -2.10 0.42 1.61; H8 -3.10 -0.12 1.75; C9 -2.20 1.92 1.76; C10 -2.98 2.30 3.01; H11 -3.27 3.36 3.04; H12 -3.90 1.70 3.05; H13 -2.38 2.06 3.90; O14 -0.90 2.56 1.72; Si15 -0.98 5.11 1.78; H16 -0.46 5.57 3.10; H17 -2.36 4.63 2.02; Si(s) -1.63 -1.79 -0.03; Co(s) -3.36 -0.22 0.00; Si(s) -3.05 2.20 0.00; Si(s) -0.21 2.90 0.14; Co(s) 0.31 5.16 -0.01; Si(s) -1.52 6.70 0.01"}}, "run_times": ["a search for a fragment's poses with the learned potential PET-MAD (107 atoms): 1,519 s on 16 vCPUs (AMD EPYC).", "a search for a step's saddles with the learned potential PET-MAD (107 atoms): 2,952 s on 16 vCPUs (AMD EPYC).", "rev-vdW-DF2 search for a saddle and its ends in our DFT code, with the learned potential PET-MAD choosing the steps, 2 runs (107 atoms): 182 to 7,213 s each on 16 vCPUs (AMD EPYC, Intel Xeon).", "rev-vdW-DF2 relaxation of a slab in our DFT code (90 atoms): 25 s on 16 vCPUs (AMD EPYC).", "rev-vdW-DF2 single point on a slab in our DFT code, with a search for lower electronic states, 3 runs (90 to 107 atoms): 59 to 470 s each on 16 vCPUs (AMD EPYC, Intel Xeon).", "r²SCAN+rVV10 single point on a slab in our DFT code, with a search for lower electronic states, 2 runs (90 to 107 atoms): 132 to 186 s each on 16 vCPUs (AMD EPYC).", "optB88-vdW single point on a slab in our DFT code, with a search for lower electronic states, 2 runs (90 to 107 atoms): 45 to 154 s each on 16 vCPUs (AMD EPYC, Intel Xeon).", "RPBE single point on a slab in our DFT code, with a search for lower electronic states, 2 runs (90 to 107 atoms): 38 to 50 s each on 16 vCPUs (AMD EPYC).", "searches for saddles and their ends with a learned potential, and not DFT (107 atoms): 24 s on one shared H100.", "rev-vdW-DF2 force constants of an adsorbate by finite differences in our DFT code, 3 runs (107 atoms): 993 to 2,311 s each on 16 vCPUs (Intel Xeon)."]}